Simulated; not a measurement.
{"formula": "Ba5Si2N6", "space_group": "C2/c", "property": "orbital make-up of the electronic states", "method": {"name": "r²SCAN, with Löwdin's projections of the states", "program": "our DFT code", "known_error": "In our tests on 61 crystals, our DFT code and VASP agreed within 0.05 eV on a centre and 1 point on a share nine times in ten, but another choice of orbitals often changes a share by 10 to 60% of itself, and typically moves a centre by 0.1 eV, or by 0.3 for an early metal's d and 0.7 for a metal's p."}, "notes": ["Our DFT code projects the states on free atoms' orbitals, made orthogonal by Löwdin's method, and our own script averages over energy, so counts and shares are approximate.", "A shell's centre is the mean energy of the middle 80% of its filled states, over all its element's atoms, and its marks are the means around their 10% and 90% points. Its count includes its share of the bonds, so a formally empty shell has one too.", "What a shell has below the lowest energy that is counted, as in the 2s bands of N, O and F, is left out, so its count can be short.", "Energies are from the valence-band top, and states are counted down to −12 eV, or −17 for Ba 5p. A shell may have gaps between its marks, so its centre is a mean and needn't be a level. Weight in a distant band can pull a mark far out, and the centre too.", "The shares of the highest filled and the lowest empty state are means over any states that are degenerate with them. Those within 0.3 eV can differ, since a flatter band nearby can outweigh that state.", "The rest of the states lies in shells that aren't named, such as most elements' outer s, or in no orbital, as between the atoms. At the lowest empty state it is so large that the named shells are a poor description. Most metals' empty p shells aren't projected on, so their neighbours' counts and shares take in part of that weight.", "The empty d shell of Ba is projected on for the shares, and not for the counts.", "The d shell of Ba is wide enough to take in part of the neighbours' states, so its weight in the filled states can be too high.", "These states are calculated without spin–orbit coupling, which would split Ba 5p.", "The remaining notes are on the crystal's structure and ground state.", "The gap in r²SCAN is typically 20 to 30% too narrow, by our tests."], "caution": "The crystal's structure or ground state is in some doubt; see the notes after the results.", "structure": {"cell": {"a": 10.442, "b": 6.894, "c": 14.127, "beta": 100.12}, "sites": [["Ba", "4e", 0, 0.1039, 0.25], ["Ba", "8f", 0.057, 0.2348, 0.9929], ["Ba", "8f", 0.1556, 0.4372, 0.7114], ["Si", "8f", 0.226, 0.3561, 0.4268], ["N", "8f", 0.0711, 0.4342, 0.3755], ["N", "8f", 0.1549, 0.0708, 0.6408], ["N", "8f", 0.2244, 0.0926, 0.4475]], "relaxed_in": "r²SCAN", "starting_structure": "a calculated one from the Alexandria database"}, "values": {"filled_shells": {"Ba 5p": {"electrons_per_atom": 5.9, "centre_eV": -12.44, "lower_mark_eV": -13.9, "upper_mark_eV": -11.3}, "Si 3p": {"electrons_per_atom": 1.2, "centre_eV": -3.56, "lower_mark_eV": -8.2, "upper_mark_eV": -2.0}, "N 2p": {"electrons_per_atom": 4.6, "centre_eV": -1.78, "lower_mark_eV": -4.5, "upper_mark_eV": -0.4}}, "shares_within_0.3_eV_of_the_valence_band_top_percent": {"N 2p": 83, "Ba 5d": 11, "the rest": 6}, "shares_within_0.3_eV_of_the_conduction_band_bottom_percent": {"Ba 5d": 56, "N 2p": 8, "the rest": 35}, "shares_of_the_highest_filled_state_percent": {"N 2p": 87, "Ba 5d": 7, "the rest": 6}, "shares_of_the_lowest_empty_state_percent": {"Ba 5d": 49, "N 2p": 4, "the rest": 47}}, "ground_state": {"method": "r²SCAN", "program": "our DFT code", "energy_above_hull_meV_per_atom": 7, "magnetic_order": "none"}, "notes_on_the_results": {"notes": ["The highest energy at which Ba 5p holds most of the states is −11.10 eV, and the next band begins 5.20 eV above that.", "The remaining notes are on the crystal's structure and ground state.", "Another structure of this formula, a measured one (COD 1005021) in space group P2_12_12_1, lies 6 meV per atom below the crystal."]}, "run_times": {"this_property": ["Our DFT code, r²SCAN single point with density of states, 2 runs (26 atoms, 75 k-points, 400-point k-mesh for the density of states): 45 s to 2.0 min each on 16 vCPUs.", "Of these, the runs added for the analysis of the shells (methods run: r²SCAN) used 12 vCPU-minutes.", "Of these, the runs added for the analysis of the band edges (methods run: r²SCAN) used 32 vCPU-minutes.", "A calculation may also rest on runs that weren't added for it."]}}